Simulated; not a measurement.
{"fragment": "COOH", "formula": "CHO2", "face": "RhAl(110)", "about": "Part of a network of reactions for the thermal atomic layer deposition of RhAl on itself. The slab was cut from the crystal at rev-vdW-DF2's lattice (a = 2.990 Å), and is 6.4 Å thick, with its lowest 50% of atoms held and Al and Rh outermost. In rev-vdW-DF2 it had the lowest surface energy of 8 endings of 5 low-index faces that aren't polar, each in its smallest cell, at chemical potentials midway between those of the film's equilibria with its two neighbouring solids. In rev-vdW-DF2's tests of this slab with Cl, CO and an adatom, a finer k-mesh than the energies' moved an energy of adsorption by up to 0.04 eV (2.3%), a wider cell (where the site was the same) by 0.009 eV (0.5%), and more held layers by 0.06 eV (3.7%), where the percentages are of those energies' mean size.", "method": "Plane-wave PAW DFT. rev-vdW-DF2 made the structures and vibrations, from starts that learned potentials proposed, and r²SCAN+rVV10, optB88-vdW and RPBE are single points on those structures. optB88-vdW is close kin to rev-vdW-DF2, so their agreement shows little, and RPBE has no dispersion, so it binds large fragments too weakly. A star marks what is adsorbed. Each fragment is alone in its cell on a clean face, where a film that grows is crowded and rough. Energies are electronic, with no zero-point energy unless they say so. The slab is Al32Rh32, with its lowest 32 atoms held, in a cell of 1.01 nm² by 22.5 Å, with a dipole correction. Its k-mesh is 2×2 shifted for structures and 3×3 for energies, which are extrapolated from a Gaussian smearing of 0.2 eV. Each energy had a search for lower electronic states. rev-vdW-DF2's also tested for a magnet, and the other methods have spin only where it found one. Free molecules and solids were relaxed in rev-vdW-DF2 too, in cells and meshes of their own, and each method has one cutoff for them and the slab. Atoms count as bonded within 1.22 times the sum of their covalent radii plus 0.1 Å, and hollows of different stacking aren't told apart. Wavenumbers are with the slab held still, so by the reduced mass the stretch of a bond to one of its atoms is too low, by up to about half where that atom is much the lighter.", "search": "The learned potential PET-MAD relaxed 112 starts, which were made by docking it at random sites. It then tried 64 changes to the lowest. Another learned potential relaxed 144 more starts. DFT relaxed 2 of the proposed structures.", "known_errors": ["Against 9 binding energies of H, O and small molecules on Ru, Rh and Ir, derived from measurements, the mean absolute error was 0.33 eV (29% of the mean size) in rev-vdW-DF2, 0.49 (43%) in r²SCAN+rVV10, 0.33 (29%) in optB88-vdW and 0.29 (25%) in RPBE. In rev-vdW-DF2, all of them were too strong. RPBE's error is mostly that of NH₃ and two alkanes, which it binds too weakly or not at all. In rev-vdW-DF2, 7 differences between them of over 0.2 eV (0.61 on average) were 25% off, and 100% had the right sign. So rev-vdW-DF2 missed our pass mark (0.2 eV and 25%, with differences under 50% off and 85% right in sign). Trends between faces are barely tested. No measured case had a halogen, a precursor or a large ligand, or was on Mo or a compound.", "A random 75 early fragments were searched again, about three times as hard and from another seed. In rev-vdW-DF2 that found a state over 0.1 eV lower (3% of a mean formation energy) in 6 of them, by at most 0.8 eV. The larger ones among them had had about 50 to 65 starts on PET-MAD, where later ones have 112."], "first_starts_that_became_something_else_on_PET-MAD": {"CO* + OH*": 15, "CO2* + H*": 4}, "formation_energy_eV": {"reaction": "2 H2O(g) + CH4(g) → COOH* + 3.5 H2(g)", "rev-vdW-DF2": 1.06, "r²SCAN+rVV10": 1.19, "optB88-vdW": 0.99, "RPBE": 1.86, "range": "0.87 eV, 68% of their mean size (0.20 eV without RPBE)", "signs": "agree"}, "in_rev-vdW-DF2": {"bonded": "O to 1 Al; C to 1 Al and 1 Rh", "bonds_to_the_slab_Å": {"O1–Al(s)": [1.9], "C2–Rh(s)": [2.02], "C2–Al(s)": [2.5]}, "own_bonds_Å": {"O1–C2": 1.28, "C2–O3": 1.33, "O3–H4": 0.98}, "bader_charge_e": -0.6, "bader_charges_e": {"O1": -1.29, "C2": 1.2, "O3": -1.08, "H4": 0.57}, "work_function_eV": {"clean": 5.05, "with_it": 5.11}, "d_band_centre_of_the_bonded_atoms_when_clean_eV": -1.61, "largest_move_of_a_slab_atom_Å": 0.2, "poses_and_their_eV_above_it_on_the_structures_mesh": [["O to 1 Al; C to 1 Al and 1 Rh", 0.0], ["O to 1 Rh; C to 1 Rh", 0.44]], "structure_Å": "O1 0.00 0.00 1.97; C2 0.39 -1.20 1.79; O3 0.60 -1.87 2.93; H4 0.86 -2.78 2.69; Al(s) -0.25 0.61 0.18; Rh(s) 0.73 -1.93 -0.06"}, "run_times": ["a search for a fragment's poses with the learned potential PET-MAD (68 atoms): 987 s on 16 vCPUs (Intel Xeon).", "relaxations with a learned potential, and not DFT (68 atoms): 22 s on one shared H100.", "rev-vdW-DF2 relaxation of a slab, 3 runs (64 to 68 atoms): 21 to 61 s each on 16 vCPUs (AMD EPYC, Intel Xeon).", "rev-vdW-DF2 single point on a slab, with a search for lower electronic states, 3 runs (64 to 68 atoms): 12 to 163 s each on 16 vCPUs (AMD EPYC).", "r²SCAN+rVV10 single point on a slab, with a search for lower electronic states, 2 runs (64 to 68 atoms): 55 to 103 s each on 16 vCPUs (AMD EPYC, Intel Xeon).", "optB88-vdW single point on a slab, with a search for lower electronic states, 2 runs (64 to 68 atoms): 19 to 28 s each on 16 vCPUs (AMD EPYC).", "RPBE single point on a slab, with a search for lower electronic states, 2 runs (64 to 68 atoms): 16 to 21 s each on 16 vCPUs (AMD EPYC).", "rev-vdW-DF2 force constants of an adsorbate by finite differences in the DFT code (68 atoms): 206 s on 16 vCPUs (AMD EPYC)."]}